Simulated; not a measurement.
{"formula": "MnCo4Ga3", "space_group": "Pmmm", "property": "optical response and colour of a metal", "method": {"name": "r²SCAN", "program": "dft", "known_error": "In our tests on 21 metals, its reflectance near 633 nm missed the measured one by 4 percentage points in the median, but by 19 to 28 in copper, TiN and AuAl₂, and in an earlier test by 38 in VN."}, "notes": ["The spectrum is that of independent particles, without local fields or spin–orbit coupling. The free electrons' damping isn't calculated, but taken as 0.1 eV. The transitions between bands are smeared by 0.1 eV, and their lifetimes, which would smooth peaks and dips, are left out.", "A reflectance is a flat surface's at normal incidence, and the colour is that of its mirror reflection in daylight. They and ε are means over polarisations. The film is free-standing and has that mean ε, and the sunlight is AM1.5G. The sphere is far smaller than the wavelength, and a value for a range is a mean over photon energy. The dip is the lowest clear local minimum from 390 to 750 nm, and its place is only rough.", "These are the figures of the magnetic order that is given, and can change much with that order. The plasma energy and colour can be far off if the moments are false.", "The lowest plasmon is taken as the first energy at which ε₁ rises through zero with an ε₂ under 2, or under 5 if that zero is sharp. The strongest peak of energy loss can lie far higher. Over 8 eV ε₁ often grazes zero, so the plasmon can be many eV wide, and another zero could have counted. Its energy hasn't been tested against measurement.", "The remaining notes are on the crystal's structure and ground state.", "r²SCAN puts the magnetic metals Cr, Fe and Co too low in energy beside many of their compounds, so one that has been made can seem unstable, most of all where that element is among its competing phases.", "r²SCAN can give a metal moments that are too large, or that the real one lacks, and can choose the wrong order."], "structure": {"cell": {"a": 2.946, "b": 3.997, "c": 7.98}, "sites": [["Mn", "1a", 0, 0, 0], ["Co", "1f", 0.5, 0.5, 0], ["Co", "1h", 0.5, 0.5, 0.5], ["Co", "2s", 0.5, 0, 0.255], ["Ga", "1c", 0, 0, 0.5], ["Ga", "2r", 0, 0.5, 0.2424]], "relaxed_in": "r²SCAN", "starting_structure": "a calculated one from the Alexandria database"}, "values": {"unscreened_plasma_energy_of_free_electrons_eV": 3.38, "least_unscreened_plasma_energy_over_polarisations_eV": 2.33, "polarisation_of_plasmon_and_onset": "along a", "lowest_plasmon_eV": 17.97, "interband_onset_eV": null, "reflectance_percent": {"450 nm": 48, "550 nm": 47, "633 nm": 48, "650 nm": 48}, "permittivity_at_633_nm": {"ε1": 4.2, "ε2": 17}, "dip_in_reflectance": {"wavelength_nm": 480, "reflectance_percent": 44}, "interband_ε2": {"0.5 eV": 39, "0.75 eV": 28, "1 eV": 30, "1.25 eV": 23, "1.5 eV": 25, "2 eV": 17, "3 eV": 16, "5 eV": 9.8}, "colour_CIELAB": {"L*": 74, "a*": 1, "b*": 0, "C*": 1}, "sunlight_absorbed_by_an_opaque_piece_percent": 48, "daylight_through_a_10_nm_film_percent": 26, "width_of_hyperbolic_range_eV": 0.0, "absorption_of_a_small_sphere_in_water_um2_per_um3": {"400 to 700 nm": 13, "700 to 1350 nm": 5.3}, "mean_interband_ε2_from_800_to_2500_nm": 28}, "ground_state": {"method": "r²SCAN", "program": "dft", "energy_above_hull_meV_per_atom": 8, "magnetic_order": "ferrimagnetic"}, "notes_on_the_results": {"notes": ["The free electrons' plasma energy is 3.38 eV (3.9 along a, 3.7 along b and 2.3 along c). The plasmon is given for light polarised along a, where the crystal conducts best. That polarisation's ε₁ first rises through zero at 1.14 eV, but with an ε₂ of 22 that is too damped to count as a plasmon. The lowest zero that is sharp, or has little loss, is the plasmon at 17.97 eV.", "Up to 8 eV, the mean ε₂ of the transitions between bands has a local peak of 11 at 6.5 eV. For light polarised along a, the ε₂ of the transitions between bands is already over 1 at 0.3 eV, the lowest energy that is looked at, so no onset is given. A clear window, in which it stays under 1 just above the plasmon, is looked for only where the plasmon lies under 5 eV.", "The absorption of a small sphere of it in water has no strong, clear peak between 0.5 and 5 eV, but rises to 39 μm² per μm³ by 5 eV. The sphere's plasmon needs ε₁ near −3.5 and a small ε₂.", "From 0.51 eV to 1.14 eV, ε₁ is negative for one polarisation and positive for another, and that is the widest of several such stretches. But to count as hyperbolic it has to be larger in size than ε₂ in both, and no such range is 0.05 eV wide. Within that stretch it comes nearest at 0.64 eV, where ε is −19 + 44i along a, −11 + 35i along b and 12 + 28i along c.", "The remaining notes are on the crystal's structure and ground state.", "The crystal lies 8 meV per atom above another structure of this formula, one built by analogy with a form of NbCo₄Ga₃, in space group R-3m."]}, "run_times": {"this_property": ["r²SCAN single point with independent-particle optics (8 atoms, 936 k-points, 56 empty bands, spin-polarised): 29 min on 16 vCPUs (AMD EPYC)."]}}